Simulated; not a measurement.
{"subject": "A step of wet etching: the Ge–Si bond of Ge(OH)₂F–SiH₃, attacked in water by F⁻, with 3 further water molecules", "context": "The cluster is a free molecule that stands for one site of SiGe, with no lattice to hold it. The etchant is met in ammonium fluoride and buffered HF. Clusters and etchants are crossed systematically, so this needn't be a workable etch, and one step's rate isn't a film's etch rate.", "cluster_smiles": "[OH][Ge:1]([OH])([F])[SiH3:2]", "etchant_smiles": "[F-:3]", "numbered_atoms": "1 is the centre, 2 leaves it, and 3 or an atom like it attacks. Protons on N, O, S and halogens are free to move, so the names are of the starting forms.", "total_charge": -1, "method": {"search": "A learned potential (OrbMol-v2), with a correction for the solvent that we fitted to DFT, searched at random for the complexes, intermediates and saddles, with protons passing directly or by way of the other molecules. It kept only paths on which the named etchant breaks the named bond, though a water may bind the centre too, and which leave the cluster's other bonds whole. So an attack by another of the molecules, on another bond or on a capping group may be faster. Most of that search ran on a quicker network that we taught to copy the potential, which then refined the lowest. All structures are closed shells, so no path by way of radicals, or of the solid's own electrons and holes, was searched.", "structures_and_vibrations": "B3LYP-D4 in PySCF, in a C-PCM continuum of water with SMD's radii (but at least 2 Å for metals), then converged the lowest candidates, followed each saddle downhill to both its ends by relaxations in short steps, and gave the vibrations, by differences of its forces. Its basis is def2-SVP on H to F, and def2-TZVP on heavier atoms without the main groups' f functions, with diffuse functions on N, chalcogens and halogens. Every structure, vibration and energy here is from DFT or beyond. ", "energies": "Final energies are single points by PySCF, in the def2-TZVPD basis with density fitting, in SMD's continuum of water at 25 °C, with SMD18's radii for Br and I and at least 2 Å for each metal. Elements past Kr have def2's scalar-relativistic core potentials, and there is no other relativity, no spin–orbit coupling and no counterpoise correction. The second continuum is C-PCM, with 1.2 times the van der Waals radii (1.32 Å for H, and at least 2.4 Å for metals) and no surface tensions. The values in a vacuum are on the same structures. There most ions with two or more negative charges don't bind their last electrons, which only the basis holds in. CCSD(T) is a composite estimate of its basis limit in a vacuum, with ωB97M-V's solvation energy added: Hartree–Fock in quadruple zeta, MP2's correlation extrapolated from triple and quadruple zeta (both by PySCF), and Psi4's DLPNO-CCSD(T) less its local MP2 in triple zeta, with its normal cut-offs, but for a tight one on pairs and looser ones on triples. The bases are jun-cc-pV(n+d)Z for H, B to F and Al to Cl, cc-pwCVnZ for the d block, and aug-cc-pwCVnZ less its highest diffuse shell for the heavier p block, with core potentials from Cu on. The d block's outer cores and the heavier p block's d shells are correlated, and other cores are frozen. On 14 small reactions of ours, the local approximation was 0.014 eV (0.6% of their mean size) from canonical CCSD(T) on average, and at most 0.04 eV (3%), and bound every complex a little too weakly.", "charges_and_bond_orders": "Charges, Wiberg's bond orders (both in intrinsic atomic orbitals) and frontier levels are ωB97M-V's in SMD. Atoms are numbered by their lines in that point's own structure, and angles are in degrees.", "free_energies": "A free energy adds to each method's energy the zero-point and thermal terms of a rigid rotor and harmonic oscillator, with Grimme's free-rotor entropy for soft modes, at 1 mol/L. Each state is the lowest arrangement that was found for it, with no symmetry number or entropy of conformers, so values are for one bond. Changes of conformer and of hydrogen bonds, the moves of protons away from an intermediate's centre or within the reactants' and products' complexes, and a metal's uptake of water are all taken to be fast.", "barriers_and_rates": "The barrier is the largest rise in free energy along the path, from the separate reactants, their complex, or any intermediate that is reached before that rise's top. B3LYP-D4, with estimated thermal terms, judges which minima off the path are so reached. But where such a minimum seemed deep enough to raise the barrier, and its way in lay within about 30 kJ/mol of that top, ωB97M-V at 25 °C settles it for all methods. Every method's barrier is along the path that is lowest by ωB97M-V, which needn't be its own lowest. Rates are Eyring's, with no tunnelling or recrossing. The continuum is that of pure water at 25 °C at every temperature, which is a rough stand-in for a hot or concentrated bath, and its own entropy is counted in the energy. Bringing molecules together costs a gas's entropy here, so a barrier from the separate reactants probably grows too fast with temperature, by roughly 15 kJ/mol in 100 K, and these rates give no reliable activation energy."}, "known_errors": "These calculations missed their check against measurements, in every method. On 31 measured rates of molecules in water, ωB97M-V's barriers are 13 kJ/mol (17%) off on average, which is over a hundredfold in rate. It orders 49 of 53 clearly different pairs of molecules' rates rightly, but its differences are about as far off as the measured ones are large. Against 19 etch rates of Si, Ge and their compounds, each taken as one site's barrier, it's 27 kJ/mol (30%) off, and orders only 16 of 21 clear pairs rightly, so it doesn't predict selectivities. Its 22 activation energies are 30 kJ/mol (51%) too low on average. No molecule tested an oxidation, fluoride's attack on Si, or any bond of Si or Ge but Si–O, and nothing tested HfO₂, ZrO₂, a low-k film or any III–V compound but AlN. For bonds of Ge, ωB97M-V rightly makes SiGe slower than Si in TMAH, but with a barrier 40 kJ/mol (46%) too high. That of Ge in H₂O₂ is 57 (83%) too high, which wrongly makes it slower than Si there, though it really etches far faster. In our own tests, three new searches in place of the one, with an earlier and less thorough way of following them up, moved 102 barriers by 4 kJ/mol (6%) on average, 13 of them by over 10, and by at most 26. Converging and vibrating the structures again in a triple-zeta basis on every atom moved 21 smaller cases' barriers by 1.2 kJ/mol (1.4%) on average, and by at most 4. The forces leave out the grid's response. Adding it, on a finer grid, moved 34 structures' free energies by 0.3 kJ/mol on average (0.4% of a typical barrier), and by at most 3.", "separate_reactants": {"about": "The zero of every level is the cluster alone at 1 mol/L, and the etchant together with its waters at 1 mol/L, each in the continuum.", "cluster": {"centre": "Ge2", "centre's_charge": 1.39, "centre's_neighbours": [{"atoms": "Ge2–Si5", "group": "SiH₃, which leaves", "length_ang": 2.399, "bond_order": 0.9, "charge": 0.44}, {"atoms": "Ge2–O1", "group": "OH", "length_ang": 1.786, "bond_order": 0.79, "charge": -0.87, "hydrogen_bonds_accepted": 0, "angle_from_the_leaving_atom": 120}, {"atoms": "Ge2–O3", "group": "OH", "length_ang": 1.786, "bond_order": 0.79, "charge": -0.87, "hydrogen_bonds_accepted": 0, "angle_from_the_leaving_atom": 120}, {"atoms": "Ge2–F4", "group": "F", "length_ang": 1.798, "bond_order": 0.58, "charge": -0.6, "hydrogen_bonds_accepted": 0, "angle_from_the_leaving_atom": 108}], "highest_filled_eV": -10.649, "lowest_empty_eV": 0.698}, "etchant_with_its_waters": {"molecules": "F⁻ + 3 H₂O", "highest_filled_eV": -11.043, "imaginary_modes_counted_as_real_per_cm": ["44i"]}}, "mechanism": "associative: the centre takes a new group, and the bond breaks afterwards", "lowest_path_found": [{"point": "saddle 1", "what": "Between the two ends of its descents, Ge2–F6 forms.", "unstable_mode_per_cm": "51i", "that_mode_mostly_changes": ["Ge2–F6"], "free_energy_at_25_C_kJ_per_mol": {"ωB97M-V": 9.0, "PBE0-D3(BJ)": 14.3, "r²SCAN-D4": 4.2, "LC-ωPBE-D3(BJ)": 17.1, "ωB97M-V in C-PCM": 1.9}, "energy_without_thermal_terms_by_ωB97M-V_kJ_per_mol": -60.1, "centre": "Ge2", "centre's_charge": 1.37, "centre's_neighbours": [{"atoms": "Ge2–Si5", "group": "SiH₃, which leaves", "length_ang": 2.38, "bond_order": 0.9, "charge": 0.42}, {"atoms": "Ge2–O1", "group": "OH", "length_ang": 1.795, "bond_order": 0.77, "charge": -0.9, "hydrogen_bonds_accepted": 0, "angle_from_the_leaving_atom": 122}, {"atoms": "Ge2–O3", "group": "OH", "length_ang": 1.795, "bond_order": 0.77, "charge": -0.9, "hydrogen_bonds_accepted": 0, "angle_from_the_leaving_atom": 122}, {"atoms": "Ge2–F4", "group": "F", "length_ang": 1.828, "bond_order": 0.53, "charge": -0.64, "hydrogen_bonds_accepted": 0, "angle_from_the_leaving_atom": 104}, {"atoms": "Ge2–F6", "group": "F", "length_ang": 2.391, "bond_order": 0.16, "charge": -0.64, "hydrogen_bonds_accepted": 3, "angle_from_the_leaving_atom": 75}]}, {"point": "intermediate 1", "what": "an adduct", "molecules": "GeSiH₅O₂F₂⁻ + 3 H₂O", "free_energy_at_25_C_kJ_per_mol": {"ωB97M-V": 3.9, "PBE0-D3(BJ)": 9.6, "r²SCAN-D4": -1.4, "LC-ωPBE-D3(BJ)": 13.4, "ωB97M-V in C-PCM": -7.0}, "energy_without_thermal_terms_by_ωB97M-V_kJ_per_mol": -74.0, "centre": "Ge2", "centre's_charge": 1.38, "centre's_neighbours": [{"atoms": "Ge2–Si5", "group": "SiH₃, which leaves", "length_ang": 2.389, "bond_order": 0.91, "charge": 0.41}, {"atoms": "Ge2–O1", "group": "OH", "length_ang": 1.825, "bond_order": 0.7, "charge": -0.84, "hydrogen_bonds_accepted": 1, "angle_from_the_leaving_atom": 123}, {"atoms": "Ge2–O3", "group": "OH", "length_ang": 1.826, "bond_order": 0.7, "charge": -0.85, "hydrogen_bonds_accepted": 1, "angle_from_the_leaving_atom": 123}, {"atoms": "Ge2–F4", "group": "F", "length_ang": 1.93, "bond_order": 0.42, "charge": -0.65, "hydrogen_bonds_accepted": 1, "angle_from_the_leaving_atom": 95}, {"atoms": "Ge2–F6", "group": "F", "length_ang": 1.903, "bond_order": 0.44, "charge": -0.68, "hydrogen_bonds_accepted": 0, "angle_from_the_leaving_atom": 91}]}, {"point": "saddle 2", "what": "Between the two ends of its descents, Ge2–Si5 breaks.", "unstable_mode_per_cm": "114i", "that_mode_mostly_changes": ["Ge2–Si5"], "free_energy_at_25_C_kJ_per_mol": {"ωB97M-V": 155.6, "PBE0-D3(BJ)": 151.4, "r²SCAN-D4": 145.2, "LC-ωPBE-D3(BJ)": 173.5, "ωB97M-V in C-PCM": 142.4}, "energy_without_thermal_terms_by_ωB97M-V_kJ_per_mol": 87.9, "centre": "Ge2", "centre's_charge": 1.85, "centre's_neighbours": [{"atoms": "Ge2–Si5", "group": "SiH₃, which leaves", "length_ang": 3.532, "bond_order": 0.11, "charge": -0.25}, {"atoms": "Ge2–O1", "group": "OH", "length_ang": 1.757, "bond_order": 0.83, "charge": -0.87, "hydrogen_bonds_accepted": 0, "angle_from_the_leaving_atom": 67}, {"atoms": "Ge2–O3", "group": "OH", "length_ang": 1.751, "bond_order": 0.82, "charge": -0.85, "hydrogen_bonds_accepted": 1, "angle_from_the_leaving_atom": 86}, {"atoms": "Ge2–F4", "group": "F", "length_ang": 1.764, "bond_order": 0.62, "charge": -0.58, "hydrogen_bonds_accepted": 0, "angle_from_the_leaving_atom": 168}, {"atoms": "Ge2–F6", "group": "F", "length_ang": 1.759, "bond_order": 0.63, "charge": -0.57, "hydrogen_bonds_accepted": 0, "angle_from_the_leaving_atom": 81}]}, {"point": "intermediate 2", "what": "an intermediate with the bond broken and a new group on the centre", "molecules": "GeH₂O₂F₂ + SiH₃⁻ + 3 H₂O", "free_energy_at_25_C_kJ_per_mol": {"ωB97M-V": 150.0, "PBE0-D3(BJ)": 143.1, "r²SCAN-D4": 136.4, "LC-ωPBE-D3(BJ)": 166.3, "ωB97M-V in C-PCM": 139.4}, "energy_without_thermal_terms_by_ωB97M-V_kJ_per_mol": 86.4, "centre": "Ge2", "centre's_charge": 1.88, "centre's_neighbours": [{"atoms": "Ge2–Si5", "group": "SiH₃, which leaves", "length_ang": 4.103, "bond_order": 0, "charge": -0.2}, {"atoms": "Ge2–O1", "group": "OH", "length_ang": 1.736, "bond_order": 0.89, "charge": -0.89, "hydrogen_bonds_accepted": 0, "angle_from_the_leaving_atom": 46}, {"atoms": "Ge2–O3", "group": "OH", "length_ang": 1.749, "bond_order": 0.82, "charge": -0.86, "hydrogen_bonds_accepted": 1, "angle_from_the_leaving_atom": 87}, {"atoms": "Ge2–F4", "group": "F", "length_ang": 1.758, "bond_order": 0.64, "charge": -0.57, "hydrogen_bonds_accepted": 0, "angle_from_the_leaving_atom": 153}, {"atoms": "Ge2–F6", "group": "F", "length_ang": 1.758, "bond_order": 0.63, "charge": -0.57, "hydrogen_bonds_accepted": 0, "angle_from_the_leaving_atom": 95}]}, {"point": "saddle 3", "what": "Between the two ends of its descents, H18 moves from O3 to Si5.", "unstable_mode_per_cm": "130i", "that_mode_mostly_changes": ["Si5–H18", "O3–H18"], "free_energy_at_25_C_kJ_per_mol": {"ωB97M-V": 148.7, "PBE0-D3(BJ)": 141.6, "r²SCAN-D4": 134.2, "LC-ωPBE-D3(BJ)": 163.6, "ωB97M-V in C-PCM": 136.4}, "energy_without_thermal_terms_by_ωB97M-V_kJ_per_mol": 94.6, "note": "By ωB97M-V, with the thermal terms, it lies under a neighbouring minimum, and so is no barrier from that side.", "centre": "Ge2", "centre's_charge": 1.88, "centre's_neighbours": [{"atoms": "Ge2–Si5", "group": "SiH₃, which leaves", "length_ang": 4.156, "bond_order": 0, "charge": -0.13}, {"atoms": "Ge2–O1", "group": "OH", "length_ang": 1.744, "bond_order": 0.85, "charge": -0.88, "hydrogen_bonds_accepted": 0, "angle_from_the_leaving_atom": 86}, {"atoms": "Ge2–O3", "group": "OH", "length_ang": 1.736, "bond_order": 0.88, "charge": -0.88, "hydrogen_bonds_accepted": 1, "angle_from_the_leaving_atom": 43}, {"atoms": "Ge2–F4", "group": "F", "length_ang": 1.762, "bond_order": 0.62, "charge": -0.57, "hydrogen_bonds_accepted": 0, "angle_from_the_leaving_atom": 148}, {"atoms": "Ge2–F6", "group": "F", "length_ang": 1.76, "bond_order": 0.63, "charge": -0.57, "hydrogen_bonds_accepted": 0, "angle_from_the_leaving_atom": 102}], "other_changing_bonds": [{"atoms": "O3–H18", "length_ang": 1.105, "bond_order": 0.53}, {"atoms": "Si5–H18", "length_ang": 2.009, "bond_order": 0.37}]}, {"point": "the products' complex", "molecules": "GeH₃O₃F₂⁻ + SiH₄ + 2 H₂O", "free_energy_at_25_C_kJ_per_mol": {"ωB97M-V": -27.9, "PBE0-D3(BJ)": -6.5, "r²SCAN-D4": -27.7, "LC-ωPBE-D3(BJ)": -15.3, "ωB97M-V in C-PCM": -35.6}, "energy_without_thermal_terms_by_ωB97M-V_kJ_per_mol": -93.6, "centre": "Ge2", "centre's_charge": 1.8, "centre's_neighbours": [{"atoms": "Ge2–Si5", "group": "SiH₄, which leaves", "length_ang": 4.367, "bond_order": 0, "charge": 0.57}, {"atoms": "Ge2–O1", "group": "OH", "length_ang": 1.797, "bond_order": 0.73, "charge": -0.89, "hydrogen_bonds_accepted": 0}, {"atoms": "Ge2–O3", "group": "OH", "length_ang": 1.805, "bond_order": 0.7, "charge": -0.85, "hydrogen_bonds_accepted": 1}, {"atoms": "Ge2–F4", "group": "F", "length_ang": 1.871, "bond_order": 0.47, "charge": -0.66, "hydrogen_bonds_accepted": 0}, {"atoms": "Ge2–F6", "group": "F", "length_ang": 1.858, "bond_order": 0.47, "charge": -0.62, "hydrogen_bonds_accepted": 1}, {"atoms": "Ge2–O7", "group": "OH", "length_ang": 1.797, "bond_order": 0.73, "charge": -0.88, "hydrogen_bonds_accepted": 0}]}], "barrier": {"at_25_C_kJ_per_mol": {"ωB97M-V": 155.6, "PBE0-D3(BJ)": 151.4, "r²SCAN-D4": 146.5, "LC-ωPBE-D3(BJ)": 173.5, "ωB97M-V in C-PCM": 149.4}, "range_over_the_methods_kJ_per_mol": 27.0, "that_range_as_percent_of_ωB97M-V's_barrier": 17, "by_ωB97M-V_it_runs": "from the separate reactants to saddle 2", "its_parts_by_ωB97M-V_kJ_per_mol": {"energy_in_a_vacuum": -48.0, "the_continuum": 135.9, "zero_point_energy": 7.4, "thermal_enthalpy": -4.5, "minus_T_times_entropy": 64.8}, "the_same_rise_by_the_structures'_B3LYP-D4_kJ_per_mol": 185.6}, "rates": [{"celsius": 25, "barrier_by_ωB97M-V_kJ_per_mol": 155.6, "log10_of_the_rate_per_second_with_1_mol_per_L_of_etchant": {"ωB97M-V": -14.5, "PBE0-D3(BJ)": -13.7, "r²SCAN-D4": -12.9, "LC-ωPBE-D3(BJ)": -17.6, "ωB97M-V in C-PCM": -13.4}, "log10_of_the_dilute_rate_constant_from_the_separate_reactants_by_ωB97M-V_L_per_mol_s": -14.5}, {"celsius": 80, "barrier_by_ωB97M-V_kJ_per_mol": 167.1, "log10_of_the_rate_per_second_with_1_mol_per_L_of_etchant": {"ωB97M-V": -11.8, "PBE0-D3(BJ)": -11.2, "r²SCAN-D4": -10.3, "LC-ωPBE-D3(BJ)": -14.5, "ωB97M-V in C-PCM": -9.9}}], "no_reactants'_complex": "By ωB97M-V at 25 °C, the lowest that was found lies above both the separate reactants and a saddle or held point that leads on from it, so it's left out, and the path starts from the separate reactants.", "another_path": {"mechanism": "associative: the centre takes a new group, and the bond breaks afterwards", "points": ["saddle 1", "intermediate 1", {"point": "saddle 4", "what": "Between the two ends of its descents, Ge2–O7 forms.", "unstable_mode_per_cm": "70i", "that_mode_mostly_changes": ["Ge2–O7"], "free_energy_at_25_C_kJ_per_mol": {"ωB97M-V": 55.9, "PBE0-D3(BJ)": 64.6, "r²SCAN-D4": 49.9, "LC-ωPBE-D3(BJ)": 69.5, "ωB97M-V in C-PCM": 42.3}, "energy_without_thermal_terms_by_ωB97M-V_kJ_per_mol": -19.8, "centre": "Ge2", "centre's_charge": 1.4, "centre's_neighbours": [{"atoms": "Ge2–Si5", "group": "SiH₃, which leaves", "length_ang": 2.419, "bond_order": 0.88, "charge": 0.34}, {"atoms": "Ge2–O1", "group": "OH", "length_ang": 1.893, "bond_order": 0.61, "charge": -0.88, "hydrogen_bonds_accepted": 1, "angle_from_the_leaving_atom": 92}, {"atoms": "Ge2–O3", "group": "OH", "length_ang": 1.894, "bond_order": 0.61, "charge": -0.88, "hydrogen_bonds_accepted": 1, "angle_from_the_leaving_atom": 92}, {"atoms": "Ge2–F4", "group": "F", "length_ang": 1.86, "bond_order": 0.51, "charge": -0.64, "hydrogen_bonds_accepted": 0, "angle_from_the_leaving_atom": 165}, {"atoms": "Ge2–F6", "group": "F", "length_ang": 1.824, "bond_order": 0.54, "charge": -0.63, "hydrogen_bonds_accepted": 0, "angle_from_the_leaving_atom": 102}, {"atoms": "Ge2–O7", "group": "OH₂", "length_ang": 2.976, "bond_order": 0.07, "charge": -0.82, "hydrogen_bonds_accepted": 0, "angle_from_the_leaving_atom": 87}]}, {"point": "intermediate 3", "what": "an adduct", "molecules": "GeSiH₇O₃F₂⁻ + 2 H₂O", "free_energy_at_25_C_kJ_per_mol": {"ωB97M-V": 54.1, "PBE0-D3(BJ)": 63.5, "r²SCAN-D4": 47.2, "LC-ωPBE-D3(BJ)": 67.8, "ωB97M-V in C-PCM": 40.3}, "energy_without_thermal_terms_by_ωB97M-V_kJ_per_mol": -24.4, "centre": "Ge2", "centre's_charge": 1.39, "centre's_neighbours": [{"atoms": "Ge2–Si5", "group": "SiH₃, which leaves", "length_ang": 2.418, "bond_order": 0.88, "charge": 0.33}, {"atoms": "Ge2–O1", "group": "OH", "length_ang": 1.908, "bond_order": 0.58, "charge": -0.88, "hydrogen_bonds_accepted": 1, "angle_from_the_leaving_atom": 93}, {"atoms": "Ge2–O3", "group": "OH", "length_ang": 1.908, "bond_order": 0.58, "charge": -0.88, "hydrogen_bonds_accepted": 1, "angle_from_the_leaving_atom": 93}, {"atoms": "Ge2–F4", "group": "F", "length_ang": 1.864, "bond_order": 0.49, "charge": -0.64, "hydrogen_bonds_accepted": 0, "angle_from_the_leaving_atom": 172}, {"atoms": "Ge2–F6", "group": "F", "length_ang": 1.856, "bond_order": 0.5, "charge": -0.65, "hydrogen_bonds_accepted": 0, "angle_from_the_leaving_atom": 97}, {"atoms": "Ge2–O7", "group": "OH₂", "length_ang": 2.367, "bond_order": 0.21, "charge": -0.75, "hydrogen_bonds_accepted": 0, "angle_from_the_leaving_atom": 91}]}, {"point": "saddle 5", "what": "Between the two ends of its descents, Ge2–Si5 breaks and H15 moves from O7 to Si5.", "unstable_mode_per_cm": "128i", "that_mode_mostly_changes": ["Ge2–Si5"], "free_energy_at_25_C_kJ_per_mol": {"ωB97M-V": 160.6, "PBE0-D3(BJ)": 163.4, "r²SCAN-D4": 150.7, "LC-ωPBE-D3(BJ)": 181.5, "ωB97M-V in C-PCM": 145.1}, "energy_without_thermal_terms_by_ωB97M-V_kJ_per_mol": 89.6, "centre": "Ge2", "centre's_charge": 1.78, "centre's_neighbours": [{"atoms": "Ge2–Si5", "group": "SiH₃, which leaves", "length_ang": 3.455, "bond_order": 0.12, "charge": -0.27}, {"atoms": "Ge2–O1", "group": "OH", "length_ang": 1.799, "bond_order": 0.73, "charge": -0.85, "hydrogen_bonds_accepted": 1, "angle_from_the_leaving_atom": 69}, {"atoms": "Ge2–O3", "group": "OH", "length_ang": 1.793, "bond_order": 0.76, "charge": -0.86, "hydrogen_bonds_accepted": 0, "angle_from_the_leaving_atom": 75}, {"atoms": "Ge2–F4", "group": "F", "length_ang": 1.778, "bond_order": 0.59, "charge": -0.59, "hydrogen_bonds_accepted": 0, "angle_from_the_leaving_atom": 168}, {"atoms": "Ge2–F6", "group": "F", "length_ang": 1.831, "bond_order": 0.53, "charge": -0.63, "hydrogen_bonds_accepted": 0, "angle_from_the_leaving_atom": 98}, {"atoms": "Ge2–O7", "group": "OH₂", "length_ang": 2.048, "bond_order": 0.37, "charge": -0.7, "hydrogen_bonds_accepted": 0, "angle_from_the_leaving_atom": 85}], "other_changing_bonds": [{"atoms": "Si5–H15", "length_ang": 3.328, "bond_order": 0}]}, "the products' complex"], "barrier_at_25_C_kJ_per_mol": {"ωB97M-V": 160.6, "PBE0-D3(BJ)": 163.4, "r²SCAN-D4": 152.0, "LC-ωPBE-D3(BJ)": 181.5, "ωB97M-V in C-PCM": 152.2}}, "net_reaction": {"about": "That bond's reaction with the neutral reagent, between separate molecules in the continuum with no explicit water, each at 1 mol/L but for water, which is pure. Against eight measured equilibria, ωB97M-V's net reactions are 28 kJ/mol (109%) too favourable for the four in which HF replaces a borate's OH, and 6 (47%) off on average for the rest. Against the NBS tables (Wagman et al., J. Phys. Chem. Ref. Data 11, Suppl. 2, 1982), ωB97M-V in SMD hydrates a lone HF 14 kJ/mol (43%) too weakly, and a water 4 kJ/mol (16%) too strongly, which by itself makes the side with HF too high.", "smiles": "F + [OH][Ge]([OH])([F])[SiH3] >> [OH][Ge]([OH])([F])[F] + [SiH4]", "free_energy_at_25_C_kJ_per_mol": {"ωB97M-V": -35.5, "PBE0-D3(BJ)": -22.2, "r²SCAN-D4": -36.5, "LC-ωPBE-D3(BJ)": -30.2, "CCSD(T)": -29.1, "ωB97M-V in C-PCM": -35.2}, "energy_without_thermal_terms_by_ωB97M-V_kJ_per_mol": -26.2}, "other_saddles_or_held_points": {"about": "These are the structures' own B3LYP-D4 energies, with no thermal terms, above the separate reactants. None is on the paths above.", "list": [{"between": ["the products' complex", "an intermediate with the bond broken and a new group on the centre"], "is_a_saddle": true, "energy_kJ_per_mol": 106.2, "changing_bonds_ang": ["O–H 1.20", "O–H 1.02", "O–H 1.22"]}, {"between": ["intermediate 3", "an intermediate with the bond broken and a new group on the centre"], "is_a_saddle": true, "energy_kJ_per_mol": 119.2, "changing_bonds_ang": ["Ge–Si 3.46"]}, {"between": ["the products' complex", "intermediate 1"], "is_a_saddle": true, "energy_kJ_per_mol": 138.7, "changing_bonds_ang": ["Ge–Si 3.51", "O–H 1.03", "Si–H 2.23"]}]}, "starts_in_the_search": 7435, "doubts": ["Some of these results are doubtful; see the notes after them."], "series": ["Ge–SiH₃, with OH or F on the centre, in which what changes is the number of F groups on the centre", "Ge(OH)₂F–SiH₃ with each etchant"], "structures_ang": {"the separate cluster": ["O 2.131 -0.605 -0.265", "Ge 0.575 0.256 -0.428", "O 1.147 1.914 -0.097", "F 0.268 0.257 -2.200", "Si -1.381 -0.589 0.675", "H 2.027 -1.571 -0.254", "H 0.423 2.560 -0.043", "H -1.614 -1.950 0.143", "H -1.088 -0.604 2.125", "H -2.489 0.333 0.343"], "saddle 1": ["O 1.402 1.047 1.953", "Ge 1.104 -0.593 1.285", "O 2.360 -1.035 0.081", "F 1.965 -1.435 2.659", "Si -1.067 -1.569 1.284", "F -0.051 0.485 -0.511", "O 1.457 -0.290 -2.491", "O -2.409 0.477 -1.779", "O 0.067 2.948 0.334", "H 0.942 1.762 1.460", "H 2.105 -0.832 -0.847", "H -1.292 -2.215 -0.029", "H -1.151 -2.585 2.363", "H -2.058 -0.497 1.528", "H 1.027 -1.030 -2.946", "H 0.769 0.068 -1.876", "H -1.551 0.447 -1.293", "H -2.732 -0.435 -1.761", "H -0.792 3.205 0.701", "H -0.093 2.079 -0.114"], "intermediate 1": ["O 0.375 -0.201 1.394", "Ge 0.925 -0.419 -0.333", "O -0.040 0.556 -1.537", "F -0.404 -1.804 -0.527", "Si 2.763 -1.816 -0.946", "F 2.080 1.072 -0.076", "O -0.921 2.128 2.028", "O -2.340 1.598 -0.335", "O -2.952 -1.109 0.208", "H -0.289 -0.877 1.607", "H 0.457 1.363 -1.746", "H 3.696 -1.878 0.206", "H 2.315 -3.183 -1.303", "H 3.451 -1.193 -2.104", "H -0.382 1.321 1.831", "H -0.300 2.868 1.951", "H -1.934 1.899 0.509", "H -1.566 1.257 -0.840", "H -2.867 -0.139 0.070", "H -2.068 -1.442 -0.055"], "saddle 2": ["O -0.368 3.002 -0.040", "Ge 0.461 2.070 1.197", "O 1.487 0.692 0.860", "F 1.530 3.263 1.934", "Si -2.091 0.252 -0.434", "F -0.512 1.660 2.604", "O 0.345 -1.808 1.464", "O 1.713 -0.011 -1.657", "O 0.961 -2.577 -1.123", "H -1.029 2.320 -0.391", "H 1.571 0.483 -0.128", "H -2.159 -0.785 0.684", "H -1.773 -0.697 -1.578", "H -3.589 0.389 -0.664", "H 0.786 -0.934 1.384", "H -0.601 -1.591 1.379", "H 1.424 -0.957 -1.572", "H 1.009 0.422 -2.165", "H 0.705 -2.394 -0.185", "H 0.129 -2.801 -1.568"], "intermediate 2": ["O -0.582 2.500 0.117", "Ge 0.649 2.080 1.266", "O 1.643 0.658 1.044", "F 1.683 3.489 1.450", "Si -2.383 -0.024 -0.527", "F 0.014 1.899 2.895", "O 0.293 -1.815 1.388", "O 2.142 0.023 -1.452", "O 0.565 -2.203 -1.358", "H -1.205 1.670 -0.123", "H 1.852 0.470 0.071", "H -2.407 -1.079 0.575", "H -1.982 -0.942 -1.677", "H -3.877 0.029 -0.802", "H 0.752 -0.948 1.389", "H -0.652 -1.585 1.381", "H 1.565 -0.781 -1.531", "H 1.764 0.670 -2.068", "H 0.485 -2.178 -0.373", "H -0.318 -1.931 -1.665"], "saddle 3": ["O -0.846 -1.041 -2.159", "Ge -2.149 -0.505 -1.131", "O -1.856 0.484 0.265", "F -3.104 -1.887 -0.598", "Si 0.359 2.643 -0.092", "F -3.263 0.271 -2.251", "O 1.981 -0.406 1.116", "O 1.218 -2.101 -0.901", "O -0.531 -0.939 2.347", "H 0.953 -2.926 -0.467", "H -0.070 -1.434 -1.650", "H 0.331 3.910 0.741", "H 1.773 2.186 0.257", "H 0.656 3.243 -1.452", "H 2.866 -0.498 1.502", "H 1.921 0.524 0.821", "H 1.530 -1.514 -0.168", "H -1.084 1.260 0.110", "H 0.385 -0.799 2.032", "H -1.070 -0.470 1.677"], "the products' complex": ["O 2.376 -1.511 2.263", "Ge 1.357 -0.598 1.098", "O 1.474 -0.997 -0.658", "F 2.659 0.733 0.912", "Si -1.009 2.362 -1.071", "F 0.056 -1.915 1.263", "O 0.154 0.597 1.693", "O -2.403 -1.565 0.170", "O -0.817 -1.484 -2.201", "H -2.022 1.358 -0.667", "H 2.105 -0.397 -1.088", "H -0.752 3.295 0.053", "H -1.528 3.135 -2.229", "H 0.251 1.691 -1.461", "H 0.570 1.472 1.753", "H 0.015 -1.304 -1.710", "H -1.548 -1.663 0.645", "H -2.665 -0.645 0.326", "H 3.215 -1.042 2.395", "H -1.487 -1.523 -1.486"], "saddle 4": ["O -0.448 -1.206 1.797", "Ge 0.986 -0.317 0.938", "O 2.147 0.258 -0.443", "F 1.600 -2.024 0.532", "Si -0.182 1.802 0.958", "F 2.113 -0.144 2.361", "O -0.667 -1.030 -1.433", "O 0.738 1.148 -2.584", "O -2.770 -0.773 0.463", "H -0.277 -2.160 1.852", "H 2.725 -0.468 -0.728", "H -1.152 1.916 -0.158", "H 0.803 2.909 0.841", "H -0.917 1.956 2.241", "H -1.506 -0.828 -0.972", "H 1.179 0.887 -3.406", "H -0.403 -0.225 -1.923", "H -3.332 -1.561 0.491", "H -1.984 -0.993 1.029", "H 1.347 0.853 -1.856"], "intermediate 3": ["O -0.390 -1.165 1.862", "Ge 0.930 -0.303 0.787", "O 2.145 0.242 -0.579", "F 1.725 -1.983 0.646", "Si -0.289 1.785 0.732", "F 2.056 0.121 2.199", "O -0.351 -1.131 -1.022", "O 0.747 0.665 -2.841", "O -2.690 -1.285 0.468", "H -0.124 -2.081 2.041", "H 2.777 -0.471 -0.763", "H -0.915 2.050 2.056", "H -1.369 1.791 -0.289", "H 0.630 2.915 0.428", "H -1.298 -1.122 -0.757", "H 1.356 0.610 -2.055", "H -0.249 -0.512 -1.779", "H -1.924 -1.235 1.104", "H -3.191 -0.468 0.609", "H 0.424 1.578 -2.849"], "saddle 5": ["O -1.135 -0.329 0.519", "Ge 0.246 -1.400 0.093", "O 1.254 -2.008 -1.259", "F 1.017 -1.754 1.656", "Si -1.152 -0.017 -2.748", "F -0.751 -2.936 0.132", "O 1.544 0.182 0.009", "O 1.445 1.877 1.960", "O -1.091 1.316 2.690", "H -1.418 0.001 -0.382", "H 0.848 -2.815 -1.617", "H 0.059 0.619 -3.418", "H -1.264 -1.247 -3.637", "H -2.229 0.827 -3.418", "H 1.464 0.689 -0.817", "H 0.531 1.753 2.333", "H 2.053 1.616 2.669", "H 1.495 0.853 0.777", "H -1.721 2.041 2.561", "H -1.195 0.734 1.896"]}, "notes_on_the_results": {"doubts": ["The structures' own method gives a barrier 30 kJ/mol higher, so ωB97M-V's own saddle may lie elsewhere."]}, "run_times": ["search by a learned potential (OrbMol-v2) plus a model of solvation, 2 runs (10 to 20 atoms): 170 to 1,229 s each on 16 vCPUs (AMD EPYC, Intel Xeon).", "convergence of saddles, with the descents to their ends, by B3LYP-D4 in C-PCM water, in PySCF, 9 runs (20 atoms): 204 to 1,047 s each on 8 vCPUs (AMD EPYC, Intel Xeon).", "relaxation of the lowest candidates by B3LYP-D4 in C-PCM water, in PySCF, 5 runs (20 atoms): 185 to 418 s each on 8 vCPUs (AMD EPYC, Intel Xeon).", "vibrations by B3LYP-D4 in C-PCM water, in PySCF, 10 runs (20 atoms): 373 to 492 s each on 16 vCPUs (AMD EPYC, Intel Xeon).", "def2-TZVPD single points in PySCF, in four functionals in SMD water, and in ωB97M-V also in C-PCM and a vacuum, 18 runs (2 to 20 atoms): 11 to 842 s each on 4 vCPUs (AMD EPYC, Intel Xeon).", "search by a learned potential (OrbMol-v2) plus a model of solvation, 4 runs (2 to 10 atoms): 11 to 128 s each on 4 vCPUs (AMD EPYC).", "relaxation of the lowest candidates by B3LYP-D4 in C-PCM water, in PySCF, 5 runs (2 to 10 atoms): 12 to 149 s each on 4 vCPUs (AMD EPYC, Intel Xeon).", "vibrations by B3LYP-D4 in C-PCM water, in PySCF, 5 runs (2 to 10 atoms): 7 to 150 s each on 4 vCPUs (AMD EPYC, Intel Xeon)."]}